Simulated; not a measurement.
{"title": "A matched pair for the selective deposition of HfO₂: Hf(NMe₂)₄, with no inhibitor, on oxidised Ru and on HfO₂", "precursor": "Hf(NMe₂)₄ [tetrakis(dimethylamido)hafnium]", "series": ["Selective deposition: Hf(NMe₂)₄ [tetrakis(dimethylamido)hafnium], with no inhibitor, on two surfaces. The first is each member in turn, and the second is amorphous HfO₂ with 6.7 OH per nm²"], "method": "Plane-wave PAW DFT, on periodic slabs. Learned potentials quenched any glass and proposed the poses and paths, and r²SCAN+rVV10 refined the lowest, so it gives the structures, bond lengths and charges. The other functionals' energies are single points on those structures, with hybrids only where the slab has a gap. A lower pose or path may exist, and only a few sorts of first reaction were searched.", "known_errors": "Such calculations failed our test of whether they predict a measured selectivity. A kinetic rule, which we fixed beforehand, turned their energies into a call of growth on one surface, on the other, or with no selectivity. It was right for 22 of 50 published cases (44%), where always saying “no selectivity” is right for 25. Of the 25 selective cases it got 6 and had 3 backwards, and it called 9 of the other 25 selective. Where all the functionals agreed it was right for 19 of 38. On 24 further cases it got 11, as does that same guess. This tests the slabs, the energies and that rule together, and says nothing of any one energy's accuracy. The simpler comparisons of rates that are given here weren't tested themselves, and neither they nor the methods' agreement should be read as a forecast of whether or where a film grows. Each surface is one small, ideal patch, which is taken to stay as it is. A rate is that of the most reactive site that was found, however scarce, so a face with few such sites can seem as reactive as one with many. Steps, grain boundaries, dirt, later reactions, the precursor's decomposition in the gas and the growth of nuclei are left out, so a ratio of first steps' rates isn't a film's selectivity. This method's transition states missed our check against measurements: r²SCAN+rVV10 put 18 of 19, mostly of small molecules on silicon and metals, lower against the gas than experiments do, and was off by 0.38 eV on average (76% of their mean size, or 3.7 decades in a rate at 250 °C), and rev-vdW-DF2 by 0.30 eV (59%). A second check judged r²SCAN+rVV10's mean errors by pass marks that we fixed beforehand. Its measurements are mostly of small molecules, and its desorptions mostly of weakly bound ones, near 200 K. The 55 free-energy barriers to desorption from metals were 22% off, mostly too high, which passes, but is no better than guessing one value for all (rev-vdW-DF2 was 30% off, mostly too low, and misses). Without Au and Ag r²SCAN+rVV10's error is 32%, which would miss. The 31 on bare oxides and graphite were 18% off, which passes (rev-vdW-DF2 was 29% off, and misses). The 20 prefactors of desorption were 1.5 decades off, mostly too high, which only just passes, but is no better than guessing one value for all. The 16 free-energy barriers to a first reaction on metals were 26% off, mostly too low, which misses (rev-vdW-DF2 was 26% off, mostly too low, and misses). The 14 free-energy barriers to a layer's decomposition on metals were 51% off, mostly too high, which misses, and is no better than guessing one value for all (rev-vdW-DF2 was 50% off, and misses). The worst was four times too high, in a perfect layer that left its fragments no free site, and 3 more layers gave no value. The 10 chances that a precursor reacts at a collision were 4.2 decades off, too high in 8, which misses, and is no better than guessing one value for all (rev-vdW-DF2 was 4.0 decades off, too high in 8, and misses). About half of those references are our estimates from the dose that saturates a face, whereas the calculation is for its best site. The 12 chances that H₂ or CH₄ reacts at a collision with a metal were 1.6 decades off, too high in 12, which passes (rev-vdW-DF2 was 1.0 decades off, too high in 10, and passes). The 43 full layers' densities were 27% off, which misses. On metals the outcome was right for 42 of 43 molecules that react on heating, and 18 of 27 that leave whole, which misses. Another 5 of its slowest cases hadn't ended. No rate was checked for a precursor of Mo, Ru or Hf, on a native oxide, or for any precursor on a layer.", "definitions": "Energies are electronic ones, in eV, with no zero-point term. A binding energy, a top and a reaction energy count from the surface and the molecule apart, and are negative where they lie lower. A reaction's top is its highest saddle, or what stands in for one, and its products may lie higher still. Its barrier is that top above the whole molecule's bound state, as it's given. No barrier was searched between that state and the gas or a path's start, so the desorption barrier is taken as the binding's size. A reaction's values are those of the site where its path was followed, and its product may lie lower at another. A table of the fastest reaction's rates takes each method's own fastest at each temperature. A star marks what is bound to the surface, and ·H a molecule or ligand that has taken up a hydrogen.", "rates": {"about": "Rates are by transition-state theory, from each named method's energies on r²SCAN+rVV10's structures, with a value for each temperature. The spread is the range of the methods' logarithms. rev-vdW-DF2 and optB88-vdW are close kin, so their agreement shows little. Gases are ideal, with their translation, rigid rotation, symmetry number and spin. Calculated vibrations are r²SCAN+rVV10's harmonic ones, of the whole molecule and of the surface's light atoms that it engages. A small imaginary one counts as real, and any under 50 cm⁻¹ is raised to that. Estimated vibrations come from a rule of ours, which turns a gas's rigid motions into soft vibrations and is fitted to calculated ones, so their prefactors are only typical ones. On 919 calculated states, most of them outside that fit, it misses the free energy's thermal part by 12% on average (about 13-fold in a rate at 280 °C), and by far more with bulky ligands, so it's shifted to match a like calculated state where there is one. Every site is taken to cover 0.2 nm², to match the calculated one, to ignore its neighbours and to trap each molecule that strikes it while it's empty. Desorption follows from that by detailed balance. “At once” marks a constant over kT/h, about 10¹³ s⁻¹, where this theory fails and no spread is given. A reaction's rate is how fast an unreacted site is converted for good, if that were its only reaction. A product can fall back until its by-product leaves, or until a further step uses it up, which is assumed to take a second. Only the time that a site spends unreacted is counted, so a rate can exceed that step's. The rate includes the wait for a molecule, so it can't exceed the collisions, and methods that all reach that limit may still differ on the barrier. Tunnelling, other conformers and a weakly bound molecule's free gliding are left out, so the spread isn't the whole error. These are single steps on an ideal face, and not rates of growth.", "celsius": [150, 250, 350], "pressures_Pa": {"precursor": 10}}, "surfaces": {"oxidised Ru": {"is": "a disordered RuO₂ layer on Ru(0001), with 3.8 OH per nm² (a model of ruthenium's native oxide)", "note": "This is one patch of 1.6 nm², whose sites differ from each other and from other patches', and it has many forms of much the same energy. Its thickness and oxygen content were set, and not calculated. In r²SCAN+rVV10 some of its Ru have weak moments, which weren't checked against a measurement.", "work_function_eV": {"r²SCAN+rVV10": 5.54}}, "HfO₂": {"is": "amorphous HfO₂ with 6.7 OH per nm²", "note": "This is one patch of 1.2 nm² of one glass, whose sites differ from each other and from other patches'.", "slab's_band_edges_from_the_vacuum_eV": {"r²SCAN+rVV10": {"highest_filled": -5.69, "lowest_empty": -1.4}, "HSE06-D3(BJ)": {"highest_filled": -6.39, "lowest_empty": -1.07}}}}, "precursor_on_the_clean_surfaces": {"oxidised Ru": {"cell": "1.57 nm², 132 atoms before the gas, 1×1 k-points and 540 eV", "doubts": ["Some of these results are doubtful; see the notes after them."], "whole_molecule": {"held_by": "1 bond between its Hf and the face's O, 2 bonds between its N and the face's Ru and 1 hydrogen bond between its N and the face's H", "shortest_distances_Å": {"its Hf to the face's O": 2.12, "its N to the face's Ru": 2.06, "its N to the face's H": 2.29}, "its_most_stretched_bond": "Hf–N, by 11%", "bader_charge_of_the_bound_molecule_e": 0.63, "binding_energy_eV": {"r²SCAN+rVV10": -3.82, "rev-vdW-DF2": -3.02, "optB88-vdW": -3.39, "spread": "0.80 eV (21%)"}, "vibrations": "calculated", "desorption": {"log10_rate_constant_per_second": {"r²SCAN+rVV10": [-20.9, -12.5, -6.9], "rev-vdW-DF2": [-11.3, -4.8, -0.4], "optB88-vdW": [-15.7, -8.4, -3.4], "spread": [9.6, 7.7, 6.5]}}}, "fastest_reaction_by_r²SCAN+rVV10_at_250_C": {"equation": "O–H* + Hf(NMe₂)₄ → O–Hf(NMe₂)₃* + HNMe₂", "sort": "exchange of its NMe₂ with the face's O–H", "lengths_at_its_top_Å": {"O–H, parting": 2.15, "H–N, forming": 1.02, "Hf–O, forming": 2.83}, "vibrations": "calculated"}, "log10_rate_of_the_fastest_reaction_per_site_per_second": {"r²SCAN+rVV10": [4.1, 4.1, 4.0], "rev-vdW-DF2": [4.1, 4.1, 4.0], "optB88-vdW": [4.1, 4.1, 4.0], "spread": [0.0, 0.0, 0.0]}, "other_reactions": [{"equation": "Hf(NMe₂)₄ → C₈H₂₃HfN₄* + H*, by C–H scission (one of its paths)", "doubts": ["Some of these results are doubtful; see the notes after them."], "r²SCAN+rVV10": {"reaction_energy_eV": -3.46}, "notes_on_the_results": {"doubts": ["At 250 °C its product mostly falls back.", "Its reaction energy is that of a lower form of the product, to which no way was calculated."]}}, {"equation": "Hf(NMe₂)₄ → C₈H₂₃HfN₄* + H*, by C–H scission (one of its paths)", "r²SCAN+rVV10": {"reaction_energy_eV": -4.07}}], "notes_on_the_results": {"doubts": ["The face has rearranged under the bound molecule, in that 1 of its Ru–O bonds parted. The binding includes that, and no barrier to it was searched for.", "In r²SCAN+rVV10 the sizes of the face's moments grow by 3 μB in all under the bound molecule, and the binding includes that change.", "The single point of the bound molecule has a force of 0.17 eV/Å, where the run that made its structure had 0.02."]}}, "HfO₂": {"cell": "1.19 nm², 105 atoms before the gas, 1×1 k-points and 540 eV", "doubts": ["Some of these results are doubtful; see the notes after them."], "whole_molecule": {"held_by": "1 bond between its Hf and the face's O, 1 bond between its N and the face's Hf and 1 hydrogen bond between its N and the face's H", "shortest_distances_Å": {"its Hf to the face's O": 2.13, "its N to the face's Hf": 2.33, "its N to the face's H": 1.88}, "its_most_stretched_bond": "Hf–N, by 11%", "bader_charge_of_the_bound_molecule_e": 0.07, "binding_energy_eV": {"r²SCAN+rVV10": -2.19, "rev-vdW-DF2": -1.83, "optB88-vdW": -2.14, "HSE06-D3(BJ)": -2.18, "ωB97M-V": -2.24, "spread": "0.41 eV (19%)"}, "vibrations": "calculated", "desorption": {"log10_rate_constant_per_second": {"r²SCAN+rVV10": [-2.5, 2.2, 5.5], "rev-vdW-DF2": [1.7, 5.7, 8.3], "optB88-vdW": [-1.9, 2.7, 5.9], "HSE06-D3(BJ)": [-2.4, 2.3, 5.5], "ωB97M-V": [-3.2, 1.7, 5.0], "spread": [4.9, 4.0, 3.3]}}}, "fastest_reaction_by_r²SCAN+rVV10_at_250_C": {"equation": "O–H* + Hf(NMe₂)₄ → O–Hf(NMe₂)₃* + HNMe₂", "doubts": ["Some of these results are doubtful; see the notes after them."], "sort": "exchange of its NMe₂ with the face's O–H", "lengths_at_its_top_Å": {"O–H, parting": 1.1, "H–N, forming": 1.5, "Hf–O, forming": 2.56}, "vibrations": "calculated and estimated", "notes_on_the_results": {"doubts": ["Another proposed path, which might be lower, came to nothing in DFT."]}}, "log10_rate_of_the_fastest_reaction_per_site_per_second": {"r²SCAN+rVV10": [4.1, 4.1, 4.0], "rev-vdW-DF2": [4.1, 4.1, 3.9], "optB88-vdW": [4.1, 4.1, 4.0], "HSE06-D3(BJ)": [4.1, 4.1, 4.0], "ωB97M-V": [4.1, 4.1, 4.0], "spread": [0.0, 0.0, 0.1]}, "other_reactions": [{"equation": "Hf(NMe₂)₄ → HfC₈H₂₄N₄(H)*, with what it took from the face in brackets", "no_result": "DFT followed it, but its top, its product or its rate was unsound, so its values are left out. As calculated it wasn't clearly faster than those that are given, though it might be."}, {"equation": "Hf(NMe₂)₄ → Hf(NMe₂)₃* + NMe₂*", "no_result": "DFT followed it, but its top, its product or its rate was unsound, so its values are left out. As calculated it wasn't clearly faster than those that are given, though it might be."}], "notes_on_the_results": {"doubts": ["The face has rearranged under the bound molecule, in that 1 of its Hf–O bonds parted. The binding includes that, and no barrier to it was searched for."]}}}, "comparison": {"about": "These are calculated steps on ideal slabs, and no forecast of whether or where a film grows, even where the methods agree. A rule that we built on such steps called 22 of 50 published cases of selective deposition rightly (44%), where always saying “no selectivity” gets 25. What follows comes from the same states as the rates above. The precursor's uptake is how often an empty site gains it for at least a second. Where the bound molecule stays that long, every collision is assumed to count, less any that a calculated saddle before that state turns back. Otherwise it's the collisions times the chance of its likeliest reaction that leaves its central atom there. It has a range where a product can fall back or carry that atom off, or where the whole molecule, if it ignored its neighbours, would fill most sites but leaves within a second, as the further step that uses that state up takes a second or no time. Where r²SCAN+rVV10 has a by-product leave within that second, its calculated exit is the further step, and gives no range.", "log10_of_the_precursor's_uptake_on_oxidised Ru_over_that_on_HfO₂": {"r²SCAN+rVV10": [0.0, 0.0, 0.0], "rev-vdW-DF2": [0.0, 0.0, 0.2], "optB88-vdW": [0.0, 0.0, 0.0], "spread": [0.0, 0.0, 0.2]}, "at_250_C": "By r²SCAN+rVV10, on oxidised Ru the precursor binds by 3.8 eV and stays, and is assumed to be taken up at every collision, which is an upper limit, as any barrier on its way in is left out. On oxidised Ru the face has to rearrange to reach its bound state. On HfO₂ the precursor is taken up by reacting (O–H* + Hf(NMe₂)₄ → O–Hf(NMe₂)₃* + HNMe₂), at about 10^4 s⁻¹. Its calculated uptake is within tenfold on the two by all 3 methods. It's over 1 s⁻¹ on both by all 3 methods."}, "run_times": {"about": "Measured hours of all the calculations that this pair draws on, most of which other records share. A card is a GPU.", "programs": ["dft", "dft", "PET-MAD-S 1.6.0", "PET-OMat-S 1.0.0", "dft-python", "simple-dftd3 1.7"], "r²SCAN+rVV10": {"core_hours": 1424.92, "card_hours": 1.88}, "rev-vdW-DF2": {"core_hours": 90.89}, "optB88-vdW": {"core_hours": 91.47}, "HSE06-D3(BJ)": {"core_hours": 3.02, "card_hours": 0.06}, "ωB97M-V": {"core_hours": 8.68, "card_hours": 0.14}, "searches, and other runs": {"core_hours": 518.83, "card_hours": 0.12}}}